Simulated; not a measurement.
{"material": "amorphous Hf₄₆Al₂₉Ta₂₅ oxide", "nominal_atomic_percent": {"Al": 9.73, "Hf": 15.44, "O": 66.44, "Ta": 8.39}, "how_its_cells_were_made": "The learned potential PET-MAD-S 1.6 cooled 6 melts of about 99 atoms (starting temperature 3900 to 4500 K) at 87 to 99 K/ps, with its pressure corrected to DFT's, to 45% of their starting temperature, and then to 300 K in a few ps. VASP, in r²SCAN+rVV10 without spin, then relaxed each glass's atoms and volume at 0 K. Springs kept the hot anions from pairing. So fast a quench leaves more disorder than a real glass has, and the composition may really crystallise or unmix.", "cell": "Number 1 of 6. One cell's values scatter about the glass's.", "atoms_in_the_cell": {"Al": 10, "Hf": 15, "O": 65, "Ta": 8}, "structure": {"method": "A learned potential's quench, last relaxed in r²SCAN+rVV10 by our DFT code.", "cubic_cell_side_angstrom": 10.518, "positions_angstrom": {"Al": [[1.79, 6.71, 0.44], [6.66, 8.5, 8.69], [10.09, 9.82, 8.33], [2.5, 4.04, 2.26], [1.76, 1.64, 0.97], [1.53, 5.55, 8.37], [2.49, 6.57, 5.4], [8.81, 7.53, 6.21], [6.05, 0.12, 0.23], [4.34, 6.72, 7.22]], "Hf": [[8.57, 4.38, 7.16], [3.3, 3.54, 9.92], [1.16, 2.09, 7.93], [0.64, 9.54, 5.63], [5.32, 3.04, 7.18], [5.84, 5.42, 9.49], [0.14, 6.95, 3.39], [8.07, 1.3, 6.06], [9.68, 3.74, 1.44], [2.83, 2.03, 5.02], [4.49, 6.32, 1.91], [2.8, 9.66, 3.33], [0.08, 3.84, 4.58], [9.52, 0.62, 3.26], [5.83, 1.07, 3.52]], "O": [[8.62, 0.22, 7.62], [8.97, 5.79, 5.85], [3.7, 1.03, 3.39], [7.09, 7.83, 5.59], [2.18, 3.81, 8.12], [4.36, 10.49, 0.04], [1.17, 2.61, 5.95], [9.23, 8.1, 0.04], [4.01, 8.04, 2.99], [9.36, 5.41, 0.38], [4.83, 5.09, 7.73], [5.12, 3.24, 9.18], [6.21, 3.05, 3.54], [4.31, 6.22, 5.28], [4.42, 8.28, 6.25], [3.23, 7.81, 0.18], [5.11, 9.86, 4.67], [0.81, 7.91, 1.63], [7.68, 0.61, 4.17], [10.16, 8.48, 7.13], [7.73, 5.16, 8.89], [0.73, 6.93, 9.49], [1.02, 3.43, 1.03], [0.96, 9.42, 9.66], [6.57, 4.36, 5.99], [2.38, 5.34, 9.93], [9.84, 2.7, 8.33], [4.05, 4.65, 3.03], [10.11, 5.03, 3.0], [1.9, 8.04, 4.58], [2.14, 10.25, 1.26], [2.58, 10.43, 5.34], [10.25, 5.32, 8.04], [6.63, 1.11, 9.49], [6.39, 0.73, 1.77], [9.44, 0.11, 9.86], [1.8, 3.13, 3.61], [1.17, 5.59, 4.83], [7.39, 2.62, 7.66], [3.68, 1.56, 7.03], [4.16, 3.49, 5.42], [8.9, 9.69, 1.91], [5.99, 6.18, 3.45], [9.86, 0.5, 5.25], [0.78, 10.03, 3.44], [0.82, 0.18, 7.4], [2.28, 5.84, 1.94], [6.8, 9.08, 10.37], [8.47, 2.66, 0.29], [6.53, 8.63, 2.92], [6.39, 6.67, 0.78], [9.59, 2.61, 3.19], [8.8, 7.08, 2.52], [9.06, 3.05, 5.7], [0.11, 1.0, 1.41], [4.56, 4.94, 0.43], [8.11, 7.61, 8.15], [2.1, 1.62, 9.71], [9.78, 8.14, 4.75], [5.38, 7.26, 8.64], [2.52, 6.52, 7.19], [5.91, 1.33, 5.96], [6.03, 9.78, 7.65], [3.38, 9.61, 8.13], [3.24, 2.69, 1.27]], "Ta": [[8.36, 1.63, 9.26], [5.49, 4.53, 4.4], [0.04, 9.6, 0.86], [2.96, 9.52, 9.94], [9.37, 6.52, 9.42], [4.58, 10.26, 6.64], [7.62, 8.04, 1.53], [5.57, 7.9, 4.56]]}}, "density": {"method": "The volume that VASP's r²SCAN+rVV10 gave after the learned potential's quench.", "known_error": "It was 4% from the measured density (root mean square) in 45 oxide glasses and dense films.", "g_per_cm3": 7.76}, "thermal_conductivity": {"method": "Calculated by the harmonic theory of Allen and Feldman, in r²SCAN+rVV10 without spin, by our plane-wave PAW DFT code. That relaxed the cell's atoms again at its volume, to 0.003 eV/Å, and found its force constants by perturbation theory, at 500 eV and Γ. They were interpolated to 4×4×4 wavevectors, with the long-ranged forces of the Born charges. A mode's diffusivity sums its couplings to the others by the heat flux, and we gave that sum's delta function a Gaussian's standard deviation of 1.3 meV, which is four spacings of the lower half of the modes. The modes have Bose–Einstein statistics, and the structure is frozen at every temperature. Anharmonicity, the long free paths of sound waves, any electrons' heat and a film's interfaces are left out.", "known_error": "It usually reads low, and it failed its check on films. For about 55 bulk oxide glasses at room temperature, it gave a median 0.8 of the measured value, and 0.65 to 1.1 for eight in ten. About a quarter of those were measured as diffusivities, which we multiplied by our own heat capacities. For 19 oxide and nitride films the median was 0.8 too, but that range was 0.5 to 1.6, and it predicted the changes between one laboratory's films no better than assuming none. In–Zn and In–Ga–Zn oxides read 0.45 to 0.75, and no oxide of Hf or Zr could be checked. Other temperatures are nearly unchecked, and the cold values can be much lower still, as Si₃N₄'s was at 100 K.", "at_300_k_w_per_m_k": 0.823, "along_x_y_and_z_at_300_k_w_per_m_k": [0.759, 0.832, 0.879], "by_temperature_w_per_m_k": {"100 K": 0.37, "150 K": 0.528, "200 K": 0.655, "250 K": 0.752, "300 K": 0.823, "400 K": 0.916, "500 K": 0.969, "600 K": 1.0}}, "dielectric_response": {"method": "Perturbation theory in r²SCAN+rVV10 by our DFT code, on a shifted 2×2×2 mesh, with the ions' part from the harmonic modes at Γ. One soft mode can dominate that part in a cell.", "known_error": "These weren't themselves checked against measurements. In 356 oxide cells both constants were a median 2% above those of a method in VASP, whose static constant erred by about 25% against measured oxides. That one was 1.6 to 1.8 times too high for five of nine films with much La or Zr, and only 0.4 to 0.6 of the four highest measured constants, those of Nb₂O₅, SrTa₂O₆, LaLuO₃ and a bismuth borate.", "electronic_dielectric_constant": 4.08, "static_dielectric_constant": 15.1, "mean_born_charges_e": {"Al": 3.09, "Hf": 4.86, "O": -2.31, "Ta": 5.79}}, "run_times": ["r²SCAN+rVV10 relaxation, perturbation theory with a field and Allen–Feldman sums in our DFT code (98 atoms): 621 s on 16 vCPUs (AMD EPYC)."]}